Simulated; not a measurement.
{"formula": "SrMgAu2Zn", "space_group": "I-4m2", "property": "optical response and colour of a metal", "method": {"name": "r²SCAN", "program": "dft", "known_error": "In our tests on 21 metals, its reflectance near 633 nm missed the measured one by 4 percentage points in the median, but by 19 to 28 in copper, TiN and AuAl₂, and in an earlier test by 38 in VN."}, "notes": ["The spectrum is that of independent particles, without local fields or spin–orbit coupling. The free electrons' damping isn't calculated, but taken as 0.1 eV. The transitions between bands are smeared by 0.1 eV, and their lifetimes, which would smooth peaks and dips, are left out.", "A reflectance is a flat surface's at normal incidence, and the colour is that of its mirror reflection in daylight. They and ε are means over polarisations. The film is free-standing and has that mean ε, and the sunlight is AM1.5G. The sphere is far smaller than the wavelength, and a value for a range is a mean over photon energy. The dip is the lowest clear local minimum from 390 to 750 nm, and its place is only rough.", "r²SCAN puts the filled d bands of Au too high, so any transitions from them begin too low, in a true metal by some tenths of an eV.", "The lowest plasmon is taken as the first energy at which ε₁ rises through zero with an ε₂ under 2, or under 5 if that zero is sharp. The strongest peak of energy loss can lie far higher. Over 8 eV ε₁ often grazes zero, so the plasmon can be many eV wide, and another zero could have counted. Its energy hasn't been tested against measurement."], "structure": {"cell": {"a": 4.258, "c": 12.293}, "sites": [["Sr", "2a", 0, 0, 0], ["Mg", "2c", 0, 0.5, 0.25], ["Au", "4e", 0, 0, 0.3843], ["Zn", "2d", 0, 0.5, 0.75]], "relaxed_in": "r²SCAN", "starting_structure": "a calculated one from the Open Quantum Materials Database"}, "values": {"unscreened_plasma_energy_of_free_electrons_eV": 5.32, "least_unscreened_plasma_energy_over_polarisations_eV": 4.83, "polarisation_of_plasmon_and_onset": "across c", "lowest_plasmon_eV": 8.34, "interband_onset_eV": null, "reflectance_percent": {"450 nm": 69, "550 nm": 66, "633 nm": 72, "650 nm": 75}, "permittivity_at_633_nm": {"ε1": -13, "ε2": 8.7}, "dip_in_reflectance": {"wavelength_nm": 580, "reflectance_percent": 63}, "interband_ε2": {"0.5 eV": 57, "0.75 eV": 50, "1 eV": 54, "1.25 eV": 29, "1.5 eV": 22, "2 eV": 8.5, "3 eV": 4.3, "5 eV": 4.6}, "plasmonic_quality_−ε1/ε2_at_633_nm": 1.4, "colour_CIELAB": {"L*": 85, "a*": 1, "b*": -2, "C*": 2}, "sunlight_absorbed_by_an_opaque_piece_percent": 27, "daylight_through_a_10_nm_film_percent": 34, "width_of_hyperbolic_range_eV": 0.0, "absorption_of_a_small_sphere_in_water_um2_per_um3": {"400 to 700 nm": 25, "700 to 1350 nm": 3.8}, "mean_interband_ε2_from_800_to_2500_nm": 41}, "ground_state": {"method": "r²SCAN", "program": "dft", "energy_above_hull_meV_per_atom": 8, "magnetic_order": "none"}, "notes_on_the_results": {"notes": ["The free electrons' plasma energy is 5.32 eV (5.5 across c and 4.8 along c). The plasmon is given for light polarised across c, where the crystal conducts best. That polarisation's ε₁ first rises through zero at 4.29 eV, but with an ε₂ of 3.0 that is too damped to count as a plasmon. With such a loss a zero counts only if its width is under a fifth of its energy, and this one's width is 2.33 eV. The lowest zero that is sharp, or has little loss, is the plasmon at 8.34 eV. By axis, the lowest plasmons are: none under 8 eV (a zero at 4.29 eV is too damped) across c and 7.81 eV (a zero at 0.57 eV is too damped) along c.", "Up to 8 eV, the mean ε₂ of the transitions between bands has a local peak of 4.6 at 5.0 eV. For light polarised across c, the ε₂ of the transitions between bands is already over 1 at 0.3 eV, the lowest energy that is looked at, so no onset is given. A clear window, in which it stays under 1 just above the plasmon, is looked for only where the plasmon lies under 5 eV.", "At 633 nm, by axis, ε is −7.9 + 8.5i across c and −22 + 9.0i along c. Depending on the polarisation, it reflects 64% across c and 86% along c, a contrast of 21 points by the unrounded values.", "Between 0.5 and 5 eV, a small sphere of it in water absorbs with its most prominent peak at 3.84 eV, where its cross-section for each volume is 115 μm² per μm³ and ε is −3.5 + 3.4i for the polarisation that absorbs most. The sphere's plasmon needs ε₁ near −3.5 and a small ε₂.", "From 4.30 eV to 5.33 eV, ε₁ is negative for one polarisation and positive for another, and that is the widest of several such stretches. But to count as hyperbolic it has to be larger in size than ε₂ in both, and no such range is 0.05 eV wide. Within that stretch it comes nearest at 4.60 eV, where ε is 0.68 + 3.7i across c and −0.87 + 4.0i along c."]}, "run_times": {"this_property": ["r²SCAN single point with independent-particle optics (5 atoms, 512 k-points, 75 bands, k·p interpolation between the k-points): 54 s on 4 vCPUs (AMD EPYC)."]}}